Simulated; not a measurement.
{"formula": "CaScFe2Si2C", "space_group": "Cm", "property": "magnetic ground state among collinear orders", "method": {"name": "r²SCAN", "program": "dft", "known_error": "On metals of V to Ni other than oxides and halides in our tests, it told rightly whether a magnet has a net moment or is an antiferromagnet in 82 of 96, made strong magnets' net moments 14% too large on average, and gave moments to 13 of 22 that have no magnetic order. Its competing phases and elements may have used any of our builds. Put on one zero, their energies agreed within 0.13 meV per atom in nine of ten, but about one magnetic run in fifty ended in another state."}, "notes": ["The moments are spins alone, and a site's is that within a sphere whose radius is about 0.4 of its atom's shortest bond.", "A label such as Fe1 counts that element's sites, in the structure's order.", "The polarisation is averaged over about 0.1 eV.", "Moments that are too large can reverse the polarisation's sign, as they do in iron.", "r²SCAN puts the magnetic metals Cr, Fe and Co too low in energy beside many of their compounds, so one that has been made can seem unstable, most of all where that element is among its competing phases.", "In our tests r²SCAN made most magnetic metals' net moments too large, a few by over half. A weak moment can be several times too large, and even a large one may not be real."], "caution": "Some of these results are doubtful; see the notes after them.", "values": {"magnetic_order": "ferrimagnetic", "kind_of_order_is_decided_in_this_method": false, "net_moment_μB_per_formula_unit": 0.17, "magnetisation_T": 0.02, "site_moments_μB": {"Fe1": 1.13, "Fe2": -1.01}, "spin_polarisation_at_fermi_level_percent": 35, "list_of_orders": [{"order": "the ground state's order (spins opposed in all of the Fe1–Fe2 pairs at 2.86 Å, all at 3.53 Å and all at 4.95 Å)", "energy_meV_per_magnetic_atom": 0}, {"order": "spins opposed in half of the Fe1–Fe2 pairs at 2.86 Å, all at 3.53 Å and none at 4.95 Å", "energy_meV_per_magnetic_atom": 1.7}, {"order": "spins opposed in half of the Fe1–Fe2 pairs at 2.86 Å, all at 3.53 Å and all at 4.95 Å", "energy_meV_per_magnetic_atom": 12.0}, {"order": "spins opposed in all of the Fe1–Fe2 pairs at 2.86 Å, all at 3.53 Å and none at 4.95 Å", "energy_meV_per_magnetic_atom": 16.8}]}, "structure": {"cell": {"a": 10.347, "b": 3.887, "c": 6.688, "beta": 129.5}, "sites": [["Ca", "2a", 0, 0, 0], ["Sc", "2a", 0.1194, 0, 0.6628], ["Fe", "2a", 0.3663, 0, 0.5278], ["Fe", "2a", 0.7697, 0, 0.1415], ["Si", "2a", 0.4093, 0, 0.2362], ["Si", "2a", 0.7219, 0, 0.4367], ["C", "2a", 0.5731, 0, 0.8268]], "relaxed_in": "r²SCAN", "starting_structure": "a calculated one from the Open Quantum Materials Database"}, "ground_state": {"method": "r²SCAN", "program": "dft", "energy_above_hull_meV_per_atom": 61}, "notes_on_the_results": {"notes": ["Another order lies about as low in the rougher runs, and the net moment is small, so the kind of order isn't decided.", "By their coarse meshes of k-points, the list's energies can be several meV off.", "Spins are opposed in all of the Fe1–Fe2 pairs at 2.86 Å and in all at 3.53 Å.", "This is the lowest state found from 17 collinear starts. The list's distances and energies, per Fe, are from rougher runs with fewer k-points, on the structure relaxed from parallel spins. Some spins of a parallel start turned over by themselves, so there is no relaxed parallel state to compare with. The list leaves out further states, from +28 up."]}}